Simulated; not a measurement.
{"formula": "Ca2CuAu4Si3", "space_group": "P-4m2", "property": "relaxed structure and formation energy", "method": {"name": "r²SCAN", "program": "our DFT code", "known_error": "On alloys and other crystals with few anions or none in our tests, it missed measured formation enthalpies by 0.05 eV per atom and volumes by 1.5% on average. Its competing phases and elements may have used any of our builds. Put on one zero, their energies agreed within 0.13 meV per atom in nine of ten, but about one magnetic run in fifty ended in another state."}, "notes": ["A learned potential took the relaxation's first steps, and DFT finished it. No distortion of lower symmetry was looked for, except any that an order of spins or orbitals brings, so the crystal may be unstable against one.", "The values with spin–orbit coupling rest on a further run, with no atom moved. All the others leave it out. In our tests on six compounds, our DFT code and VASP differed by 0.01 eV per atom on average in the coupling's effect on the formation energy.", "The hull is built from a list of measured and predicted phases of these elements, in the same method. Most of those were relaxed by a learned potential and then loosely by DFT, which in a few left the potential's cell as it was.", "In our tests the cohesive energies of 22 transition metals missed by 0.4 eV per atom on average, and a compound carries its elements' errors in proportion.", "The states at the Fermi level are averaged over about 0.1 eV.", "A label such as Au1 counts that element's sites, in the structure's order.", "The formation energy is relative to fcc Ca, fcc Cu, fcc Au and diamond Si.", "Our list of phases has no other structure of this formula, so none was compared."], "values": {"formation_energy_eV_per_atom": -0.481, "energy_above_hull_meV_per_atom": 41, "cohesive_energy_eV_per_atom": 4.06, "band_gap_eV": 0.0, "states_at_fermi_level_per_eV_per_atom": 0.3, "unenhanced_sommerfeld_coefficient_mJ_per_K2_per_mol_of_atoms": 0.7, "density_g_per_cm3": 8.94, "volume_Å3_per_atom": 18.87, "magnetic_order": "none", "formation_energy_with_spin_orbit_eV_per_atom": -0.509, "band_gap_with_spin_orbit_eV": 0.0, "states_at_fermi_level_with_spin_orbit_per_eV_per_atom": 0.3, "dimensions_of_bonding": 3, "is_polar": false, "nearest_neighbours_Å": {"Au–Si": 2.4, "Cu–Au": 2.52, "Ca–Si": 3.28}, "neighbours": {"Ca": "6 Si (4 at 3.28 and 2 at 3.30 Å), 8 Au (4 at 3.28 and 4 at 3.35 Å) and 2 Cu at 3.30 Å [1 more Si at 3.92 Å]", "Cu": "4 Au at 2.52 Å, 4 Si at 3.05 Å and 4 Ca at 3.30 Å", "Au1 and Au2": "4 Si at 2.55 Å, 4 Au at 3.05 Å and 4 Ca at 3.35 Å", "Au3": "3 Si (1 at 2.40 and 2 at 2.52 Å), 2 Cu at 2.52 Å and 4 Ca at 3.28 Å", "Si1": "4 Au at 2.52 Å, 4 Cu at 3.05 Å and 4 Ca at 3.30 Å [distorted cuboctahedron]", "Si2": "5 Au (1 at 2.40 and 4 at 2.55 Å) and 4 Ca at 3.28 Å [1 more Ca at 3.92 Å]"}, "lowest_mixture_of_other_formulas": [{"formula": "Ca2Au6Si3", "space_group": "P-62m", "share_of_atoms": 0.53, "formation_energy_eV_per_atom": -0.515, "structure_is_from": "Alexandria"}, {"formula": "CaAuSi", "space_group": "Imm2", "share_of_atoms": 0.222, "formation_energy_eV_per_atom": -0.744, "structure_is_from": "OQMD"}, {"formula": "CaCu9Si4", "space_group": "I4/mcm", "share_of_atoms": 0.156, "formation_energy_eV_per_atom": -0.237, "structure_is_by_analogy": true}, {"formula": "CaAu2Si2", "space_group": "I4/mmm", "share_of_atoms": 0.093, "formation_energy_eV_per_atom": -0.51, "structure_is_from": "the Materials Project"}], "energy_above_that_mixture_meV_per_atom": 41}, "structure": {"cell": {"a": 4.318, "c": 10.121}, "sites": [["Ca", "2g", 0, 0.5, 0.2472], ["Cu", "1a", 0, 0, 0], ["Au", "1c", 0.5, 0.5, 0.5], ["Au", "1d", 0, 0, 0.5], ["Au", "2g", 0, 0.5, 0.8713], ["Si", "1b", 0.5, 0.5, 0], ["Si", "2g", 0, 0.5, 0.6344]], "relaxed_in": "r²SCAN", "before_relaxation": {"source": "a calculated one from the Alexandria database", "space_group": "P-4m2", "cell": {"a": 4.376, "c": 10.169}, "sites": [["Ca", "2g", 0, 0.5, 0.2463], ["Cu", "1a", 0, 0, 0], ["Au", "1c", 0.5, 0.5, 0.5], ["Au", "1d", 0, 0, 0.5], ["Au", "2g", 0, 0.5, 0.8708], ["Si", "1b", 0.5, 0.5, 0], ["Si", "2g", 0, 0.5, 0.633]]}}, "notes_on_the_results": {"notes": ["No lower state came from starting with parallel spins."]}, "run_times": {"relaxation_and_ground_state": ["The learned potential PET-MAD, first guess at the structure, which DFT may not use (10 atoms): 17 s on 4 vCPUs (AMD EPYC).", "Our DFT code, r²SCAN single point, 5 runs (10 atoms): from 12 s (192 k-points, light settings) to 28 s (486 k-points) on 4 vCPUs (AMD EPYC), summing to 1.7 min.", "Our DFT code, r²SCAN relaxation (10 atoms, 196 k-points, 5 steps): 27 s on 4 vCPUs (AMD EPYC).", "Our DFT code, r²SCAN single point with band energies (10 atoms, 256 k-points, bands at 126 k-points): 17 s on 16 vCPUs (AMD EPYC).", "Our DFT code, r²SCAN single point with density of states (10 atoms, 147 k-points, 1,176-point k-mesh for the density of states): 19 s on 4 vCPUs (AMD EPYC).", "Our DFT code, r²SCAN+SOC single point with density of states (10 atoms, 147 k-points, 1,176-point k-mesh for the density of states): 43 s on 16 vCPUs (AMD EPYC).", "Together these used 27 vCPU-minutes."]}}